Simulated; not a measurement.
{"material": "amorphous BeSiO₃ on 4H-SiC", "family": "amorphous insulators on GaN and silicon carbide", "design": {"channel": "4H-SiC", "host": "Be", "guest": "Si", "share": 0.5, "nitrogen": 0}, "what": "one periodic stack of amorphous BeSiO₃ and 4H-SiC(0001), with two interfaces", "formula": "Be24C120H24O84Si144", "method": "Quenched from the melt with the learned potential PET-MAD, and partly relaxed in r²SCAN with the channel's inner planes held. The barriers use this stack's line-up, HSE06 edges for the channel, and dielectric-dependent PBE0 edges for the vibrating glass. The channel is two mirrored halves, whose backs are capped with hydrogen and face each other across a gap.", "check_against_measurements": {"summary": "Barriers for holes were compared with 18 photoemission values from three groups, mostly of simple oxides on GaN. A change of insulator within one group's values was 0.63 eV off, against 1.03 eV for predicting no change, but among the metal oxides alone it was hardly better than predicting no change. Barriers for electrons failed the same check (1.6 eV off, no better than no change), and oxynitrides, the interface's own dipole and the other properties are unchecked.", "properties": {"barrier for holes": {"bar": "missed, with an error in a change of 0.63 eV, where 0.5 was allowed and predicting no change gives 1.03", "least_change_taken_as_resolved": "0.65 eV"}}, "failed": {"barrier for electrons": "an error in a change of 1.63 eV, against a bar of 0.50 and 1.60 for predicting no change"}}, "known_limit": "Against 12 measured cases on GaN and SiC, ten of this method's conduction edges were within about 0.8 eV, as often high as low. MgO's was about 3 eV too low, and that of an oxide of Al and Ti 1.5 eV too high. So a change in the barrier for electrons between insulators was no better than predicting none.", "caveats": ["By our own rule, a cell is partly crystallised if its cations' strongest Bragg peak is over half a perfect crystal's. Glassy ones have 0.15 to 0.4 of it, and some lie between.", "The hybrid's gaps of these glasses can miss those of real films by about 2 eV either way. Silica's is 9.9 eV against a measured 8.9 (Afanas'ev and Stesmans, 2000), and MgO's barriers on GaN are 2.3 eV for holes and 0.1 for electrons, against a measured 1.2 and 2.8 (Supardan and colleagues, 2019)."], "against_photoemission": "This very pair wasn't compared. In the check's SiO₂ on 4H-SiC, the insulator's conduction edge over the channel's valence edge is 0.13 eV above one group's measured value, and the barrier for holes is 0.88 eV above one group's measured value. This design may miss by another amount.", "quench_ps": 13.8, "partly_crystallised": false, "strongest_bragg_peak_of_the_cations": 0.314, "barriers_ev": {"electrons": 2.189, "holes": 3.663}, "r2scan_gap_at_one_k_point_ev": 2.058, "largest_force_left_ev_angstrom": 0.08, "structure_from_learned_potential": {"lattice_angstrom": [[9.228, 5.328, 0.0], [-9.228, 5.328, 0.0], [0.0, 0.0, 46.13]], "sites_fractional": [["Si", 0.9995, 0.5065, 0.5922], ["Si", 0.1678, 0.8369, 0.5937], ["Si", 0.0031, 0.008, 0.5956], ["Si", 0.1704, 0.3422, 0.5941], ["Si", 0.3375, 0.6795, 0.5938], ["Si", 0.3374, 0.1714, 0.5927], ["Si", 0.4978, 0.5038, 0.594], ["Si", 0.6657, 0.8326, 0.5948], ["Si", 0.5026, 0.0075, 0.5928], ["Si", 0.6734, 0.3415, 0.5938], ["Si", 0.8344, 0.6727, 0.5925], ["Si", 0.8366, 0.1746, 0.5952], ["C", 0.1686, 0.6717, 0.58], ["C", 0.3331, 0.0024, 0.5797], ["C", 0.1689, 0.172, 0.5811], ["C", 0.3352, 0.5093, 0.5803], ["C", 0.5054, 0.8412, 0.5802], ["C", 0.5037, 0.339, 0.5805], ["C", 0.6663, 0.6688, 0.5802], ["C", 0.8338, 0.003, 0.5825], ["C", 0.6702, 0.173, 0.5804], ["C", 0.8336, 0.5059, 0.579], ["C", 0.0028, 0.8407, 0.5809], ["C", 0.0021, 0.3388, 0.5806], ["Si", 0.1673, 0.6673, 0.5392], ["Si", 0.3329, 1.0, 0.5391], ["Si", 0.1667, 0.1671, 0.5398], ["Si", 0.3335, 0.5018, 0.5395], ["Si", 0.5013, 0.8346, 0.5394], ["Si", 0.5009, 0.3345, 0.5395], ["Si", 0.6662, 0.6667, 0.5394], ["Si", 0.8332, 0.0003, 0.5403], ["Si", 0.6674, 0.1677, 0.5395], ["Si", 0.8327, 0.5005, 0.5388], ["Si", 0.0008, 0.8352, 0.5396], ["Si", 0.0003, 0.3341, 0.5396], ["C", 0.1667, 0.5, 0.526], ["C", 0.3333, 0.8333, 0.526], ["C", 0.1667, 1.0, 0.526], ["C", 0.3333, 0.3333, 0.526], ["C", 0.5, 0.6667, 0.526], ["C", 0.5, 0.1667, 0.526], ["C", 0.6667, 0.5, 0.526], ["C", 0.8333, 0.8333, 0.526], ["C", 0.6667, 1.0, 0.526], ["C", 0.8333, 0.3333, 0.526], ["C", 0.0, 0.6667, 0.526], ["C", 0.0, 0.1667, 0.526], ["Si", 0.1667, 0.5, 0.4849], ["Si", 0.3333, 0.8333, 0.4849], ["Si", 0.1667, 1.0, 0.4849], ["Si", 0.3333, 0.3333, 0.4849], ["Si", 0.5, 0.6667, 0.4849], ["Si", 0.5, 0.1667, 0.4849], ["Si", 0.6667, 0.5, 0.4849], ["Si", 0.8333, 0.8333, 0.4849], ["Si", 0.6667, 1.0, 0.4849], ["Si", 0.8333, 0.3333, 0.4849], ["Si", 0.0, 0.6667, 0.4849], ["Si", 0.0, 0.1667, 0.4849], ["C", 0.1667, 0.6667, 0.4712], ["C", 0.3333, 0.0, 0.4712], ["C", 0.1667, 0.1667, 0.4712], ["C", 0.3333, 0.5, 0.4712], ["C", 0.5, 0.8333, 0.4712], ["C", 0.5, 0.3333, 0.4712], ["C", 0.6667, 0.6667, 0.4712], ["C", 0.8333, 0.0, 0.4712], ["C", 0.6667, 0.1667, 0.4712], ["C", 0.8333, 0.5, 0.4712], ["C", 0.0, 0.8333, 0.4712], ["C", 0.0, 0.3333, 0.4712], ["Si", 0.1667, 0.6667, 0.4303], ["Si", 0.3333, 0.0, 0.4303], ["Si", 0.1667, 0.1667, 0.4303], ["Si", 0.3333, 0.5, 0.4303], ["Si", 0.5, 0.8333, 0.4303], ["Si", 0.5, 0.3333, 0.4303], ["Si", 0.6667, 0.6667, 0.4303], ["Si", 0.8333, 0.0, 0.4303], ["Si", 0.6667, 0.1667, 0.4303], ["Si", 0.8333, 0.5, 0.4303], ["Si", 0.0, 0.8333, 0.4303], ["Si", 0.0, 0.3333, 0.4303], ["C", 1.0, 0.5, 0.4168], ["C", 0.1667, 0.8333, 0.4168], ["C", 0.0, 0.0, 0.4168], ["C", 0.1667, 0.3333, 0.4168], ["C", 0.3333, 0.6667, 0.4168], ["C", 0.3333, 0.1667, 0.4168], ["C", 0.5, 0.5, 0.4168], ["C", 0.6667, 0.8333, 0.4168], ["C", 0.5, 1.0, 0.4168], ["C", 0.6667, 0.3333, 0.4168], ["C", 0.8333, 0.6667, 0.4168], ["C", 0.8333, 0.1667, 0.4168], ["Si", 1.0, 0.5, 0.3757], ["Si", 0.1667, 0.8333, 0.3757], ["Si", 0.0, 0.0, 0.3757], ["Si", 0.1667, 0.3333, 0.3757], ["Si", 0.3333, 0.6667, 0.3757], ["Si", 0.3333, 0.1667, 0.3757], ["Si", 0.5, 0.5, 0.3757], ["Si", 0.6667, 0.8333, 0.3757], ["Si", 0.5, 1.0, 0.3757], ["Si", 0.6667, 0.3333, 0.3757], ["Si", 0.8333, 0.6667, 0.3757], ["Si", 0.8333, 0.1667, 0.3757], ["C", 0.1667, 0.6667, 0.3621], ["C", 0.3333, 0.0, 0.3621], ["C", 0.1667, 0.1667, 0.3621], ["C", 0.3333, 0.5, 0.3621], ["C", 0.5, 0.8333, 0.3621], ["C", 0.5, 0.3333, 0.3621], ["C", 0.6667, 0.6667, 0.3621], ["C", 0.8333, 0.0, 0.3621], ["C", 0.6667, 0.1667, 0.3621], ["C", 0.8333, 0.5, 0.3621], ["C", 0.0, 0.8333, 0.3621], ["C", 0.0, 0.3333, 0.3621], ["H", 0.1667, 0.6667, 0.3389], ["H", 0.3333, 0.0, 0.3389], ["H", 0.1667, 0.1667, 0.3389], ["H", 0.3333, 0.5, 0.3389], ["H", 0.5, 0.8333, 0.3389], ["H", 0.5, 0.3333, 0.3389], ["H", 0.6667, 0.6667, 0.3389], ["H", 0.8333, 0.0, 0.3389], ["H", 0.6667, 0.1667, 0.3389], ["H", 0.8333, 0.5, 0.3389], ["H", 0.0, 0.8333, 0.3389], ["H", 0.0, 0.3333, 0.3389], ["Si", 0.0002, 0.5065, 0.9976], ["Si", 0.1684, 0.8368, 0.0014], ["Si", 1.0, 0.0016, 0.0015], ["Si", 0.1636, 0.3277, 0.997], ["Si", 0.337, 0.6713, 0.9995], ["Si", 0.3285, 0.1659, 0.999], ["Si", 0.5013, 0.4989, 0.9995], ["Si", 0.6727, 0.8329, 0.9999], ["Si", 0.5008, 0.0057, 0.0006], ["Si", 0.6668, 0.335, 0.9996], ["Si", 0.8357, 0.6689, 0.0013], ["Si", 0.8248, 0.1581, 0.9988], ["C", 0.1683, 0.6675, 0.0133], ["C", 0.3339, 0.002, 0.0137], ["C", 0.1651, 0.1672, 0.0146], ["C", 0.3326, 0.4997, 0.0114], ["C", 0.5044, 0.8369, 0.0127], ["C", 0.4983, 0.3322, 0.0132], ["C", 0.6665, 0.6645, 0.0138], ["C", 0.8335, 0.0001, 0.0146], ["C", 0.6672, 0.1695, 0.0139], ["C", 0.8349, 0.5015, 0.0135], ["C", 0.0007, 0.835, 0.0148], ["C", 0.9965, 0.3336, 0.0098], ["Si", 0.1667, 0.6662, 0.0543], ["Si", 0.3334, 0.0007, 0.0546], ["Si", 0.1666, 0.1672, 0.0546], ["Si", 0.3329, 0.4993, 0.0536], ["Si", 0.5009, 0.834, 0.0542], ["Si", 0.4994, 0.333, 0.0542], ["Si", 0.6666, 0.666, 0.0547], ["Si", 0.8334, 0.0004, 0.0549], ["Si", 0.6671, 0.1674, 0.0546], ["Si", 0.8338, 0.5001, 0.0544], ["Si", 0.0001, 0.8338, 0.0551], ["Si", 0.9992, 0.3334, 0.053], ["C", 0.1667, 0.5, 0.0681], ["C", 0.3333, 0.8333, 0.0681], ["C", 0.1667, 1.0, 0.0681], ["C", 0.3333, 0.3333, 0.0681], ["C", 0.5, 0.6667, 0.0681], ["C", 0.5, 0.1667, 0.0681], ["C", 0.6667, 0.5, 0.0681], ["C", 0.8333, 0.8333, 0.0681], ["C", 0.6667, 1.0, 0.0681], ["C", 0.8333, 0.3333, 0.0681], ["C", 0.0, 0.6667, 0.0681], ["C", 0.0, 0.1667, 0.0681], ["Si", 0.1667, 0.5, 0.1092], ["Si", 0.3333, 0.8333, 0.1092], ["Si", 0.1667, 1.0, 0.1092], ["Si", 0.3333, 0.3333, 0.1092], ["Si", 0.5, 0.6667, 0.1092], ["Si", 0.5, 0.1667, 0.1092], ["Si", 0.6667, 0.5, 0.1092], ["Si", 0.8333, 0.8333, 0.1092], ["Si", 0.6667, 1.0, 0.1092], ["Si", 0.8333, 0.3333, 0.1092], ["Si", 0.0, 0.6667, 0.1092], ["Si", 0.0, 0.1667, 0.1092], ["C", 0.1667, 0.6667, 0.1228], ["C", 0.3333, 0.0, 0.1228], ["C", 0.1667, 0.1667, 0.1228], ["C", 0.3333, 0.5, 0.1228], ["C", 0.5, 0.8333, 0.1228], ["C", 0.5, 0.3333, 0.1228], ["C", 0.6667, 0.6667, 0.1228], ["C", 0.8333, 0.0, 0.1228], ["C", 0.6667, 0.1667, 0.1228], ["C", 0.8333, 0.5, 0.1228], ["C", 0.0, 0.8333, 0.1228], ["C", 0.0, 0.3333, 0.1228], ["Si", 0.1667, 0.6667, 0.1638], ["Si", 0.3333, 0.0, 0.1638], ["Si", 0.1667, 0.1667, 0.1638], ["Si", 0.3333, 0.5, 0.1638], ["Si", 0.5, 0.8333, 0.1638], ["Si", 0.5, 0.3333, 0.1638], ["Si", 0.6667, 0.6667, 0.1638], ["Si", 0.8333, 0.0, 0.1638], ["Si", 0.6667, 0.1667, 0.1638], ["Si", 0.8333, 0.5, 0.1638], ["Si", 0.0, 0.8333, 0.1638], ["Si", 0.0, 0.3333, 0.1638], ["C", 1.0, 0.5, 0.1773], ["C", 0.1667, 0.8333, 0.1773], ["C", 0.0, 0.0, 0.1773], ["C", 0.1667, 0.3333, 0.1773], ["C", 0.3333, 0.6667, 0.1773], ["C", 0.3333, 0.1667, 0.1773], ["C", 0.5, 0.5, 0.1773], ["C", 0.6667, 0.8333, 0.1773], ["C", 0.5, 1.0, 0.1773], ["C", 0.6667, 0.3333, 0.1773], ["C", 0.8333, 0.6667, 0.1773], ["C", 0.8333, 0.1667, 0.1773], ["Si", 1.0, 0.5, 0.2183], ["Si", 0.1667, 0.8333, 0.2183], ["Si", 0.0, 0.0, 0.2183], ["Si", 0.1667, 0.3333, 0.2183], ["Si", 0.3333, 0.6667, 0.2183], ["Si", 0.3333, 0.1667, 0.2183], ["Si", 0.5, 0.5, 0.2183], ["Si", 0.6667, 0.8333, 0.2183], ["Si", 0.5, 1.0, 0.2183], ["Si", 0.6667, 0.3333, 0.2183], ["Si", 0.8333, 0.6667, 0.2183], ["Si", 0.8333, 0.1667, 0.2183], ["C", 0.1667, 0.6667, 0.232], ["C", 0.3333, 0.0, 0.232], ["C", 0.1667, 0.1667, 0.232], ["C", 0.3333, 0.5, 0.232], ["C", 0.5, 0.8333, 0.232], ["C", 0.5, 0.3333, 0.232], ["C", 0.6667, 0.6667, 0.232], ["C", 0.8333, 0.0, 0.232], ["C", 0.6667, 0.1667, 0.232], ["C", 0.8333, 0.5, 0.232], ["C", 0.0, 0.8333, 0.232], ["C", 0.0, 0.3333, 0.232], ["H", 0.1667, 0.6667, 0.2552], ["H", 0.3333, 0.0, 0.2552], ["H", 0.1667, 0.1667, 0.2552], ["H", 0.3333, 0.5, 0.2552], ["H", 0.5, 0.8333, 0.2552], ["H", 0.5, 0.3333, 0.2552], ["H", 0.6667, 0.6667, 0.2552], ["H", 0.8333, 0.0, 0.2552], ["H", 0.6667, 0.1667, 0.2552], ["H", 0.8333, 0.5, 0.2552], ["H", 0.0, 0.8333, 0.2552], ["H", 0.0, 0.3333, 0.2552], ["O", 0.6058, 0.054, 0.8653], ["Si", 0.4779, 0.0422, 0.6912], ["Be", 0.0002, 0.6827, 0.6414], ["O", 0.3578, 0.7222, 0.629], ["Be", 0.2765, 0.2807, 0.6947], ["Be", 0.0316, 0.34, 0.8705], ["O", 0.4569, 0.701, 0.6782], ["O", 0.8595, 0.5669, 0.7738], ["O", 0.3244, 0.0668, 0.7665], ["Be", 0.03, 0.1588, 0.8454], ["Si", 0.2137, 0.662, 0.8799], ["O", 0.9293, 0.0847, 0.7742], ["O", 0.6973, 0.8295, 0.9654], ["O", 0.4894, 0.0179, 0.6281], ["O", 0.6113, 0.287, 0.8843], ["O", 0.6741, 0.8805, 0.7961], ["O", 0.348, 0.5388, 0.7269], ["O", 0.6385, 0.0532, 0.6902], ["O", 0.3475, 0.6854, 0.9641], ["Si", 0.4491, 0.9505, 0.8494], ["Be", 0.3784, 0.5502, 0.7947], ["O", 0.5483, 0.8855, 0.9266], ["Si", 0.9532, 0.6741, 0.7472], ["Be", 0.8483, 0.4359, 0.649], ["O", 0.5074, 0.0241, 0.9651], ["O", 0.7558, 0.8981, 0.7128], ["O", 0.1961, 0.1428, 0.6747], ["Si", 0.6376, 0.0418, 0.944], ["Si", 0.507, 0.4362, 0.8293], ["O", 0.9931, 0.8554, 0.8686], ["Si", 0.9609, 0.226, 0.7553], ["O", 0.4747, 0.9359, 0.8159], ["O", 0.8889, 0.4488, 0.8229], ["O", 0.2916, 0.3289, 0.9022], ["Be", 0.844, 0.8977, 0.9493], ["O", 0.1067, 0.2923, 0.7359], ["Si", 0.9911, 0.8789, 0.904], ["O", 0.0043, 0.5458, 0.9618], ["O", 0.7848, 0.1129, 0.9642], ["O", 0.8582, 0.6806, 0.9654], ["Be", 0.5315, 0.1834, 0.6395], ["O", 0.8466, 0.1918, 0.6298], ["Si", 0.0068, 0.5313, 0.6926], ["Si", 0.2855, 0.1089, 0.8335], ["Be", 0.3562, 0.1544, 0.7386], ["O", 0.841, 0.6828, 0.6282], ["O", 0.5229, 0.4989, 0.9635], ["Be", 0.5255, 0.5559, 0.9324], ["O", 0.9658, 0.9006, 0.6848], ["O", 0.708, 0.6781, 0.6779], ["O", 0.0421, 0.3152, 0.8342], ["O", 0.1868, 0.4935, 0.8812], ["O", 0.926, 0.007, 0.8282], ["O", 0.8353, 0.1723, 0.7304], ["O", 0.7017, 0.1557, 0.9177], ["Si", 0.5093, 0.8562, 0.789], ["Si", 0.3256, 0.5682, 0.6936], ["O", 0.1555, 0.9828, 0.813], ["O", 0.3928, 0.6911, 0.785], ["Be", 0.9496, 0.6969, 0.8601], ["O", 0.867, 0.3224, 0.8744], ["O", 0.4837, 0.5049, 0.6294], ["O", 0.1303, 0.0457, 0.9095], ["Be", 0.1796, 0.9466, 0.7797], ["O", 0.1564, 0.2963, 0.9626], ["Be", 0.9933, 0.8922, 0.832], ["O", 0.9223, 0.7142, 0.8249], ["O", 0.0061, 0.0178, 0.6318], ["O", 0.6222, 0.4969, 0.9179], ["Be", 0.3317, 0.4241, 0.6443], ["Si", 0.1654, 0.1836, 0.8895], ["O", 0.5323, 0.4606, 0.8642], ["O", 0.2615, 0.7192, 0.9132], ["O", 0.1861, 0.3504, 0.6289], ["Be", 0.7149, 0.695, 0.6459], ["O", 0.8092, 0.5476, 0.8722], ["Be", 0.3014, 0.4734, 0.8996], ["O", 0.9195, 0.1195, 0.6785], ["Be", 0.904, 0.477, 0.8631], ["Be", 0.9035, 0.2407, 0.6596], ["O", 0.3638, 0.1763, 0.6278], ["Be", 0.3275, 0.1413, 0.6594], ["Si", 0.2794, 0.3868, 0.7444], ["O", 0.986, 0.5685, 0.7256], ["O", 0.1697, 0.5593, 0.6886], ["Si", 0.0202, 0.0444, 0.6665], ["O", 0.6681, 0.3456, 0.9645], ["O", 0.6819, 0.3346, 0.6302], ["O", 0.4466, 0.5391, 0.8221], ["O", 0.6484, 0.7968, 0.6307], ["O", 0.518, 0.9497, 0.7609], ["O", 0.8983, 0.3678, 0.6756], ["O", 0.3547, 0.0323, 0.8525], ["Be", 0.4949, 0.7403, 0.6473], ["O", 0.4428, 0.0861, 0.7226], ["O", 0.9505, 0.6146, 0.6715], ["Si", 0.7763, 0.0529, 0.705], ["O", 0.3131, 0.4189, 0.6781], ["O", 0.0131, 0.7484, 0.9181], ["O", 0.1536, 0.8285, 0.966], ["O", 0.4075, 0.2622, 0.8209], ["O", 0.6618, 0.4807, 0.8138], ["O", 0.8506, 0.8718, 0.917], ["Si", 0.8124, 0.787, 0.7016], ["Si", 0.0091, 0.6968, 0.9515], ["O", 0.9725, 0.35, 0.7778], ["O", 0.0594, 0.6286, 0.8659], ["Si", 0.8316, 0.5601, 0.8079], ["O", 0.3298, 0.2783, 0.7262], ["O", 0.3107, 0.4055, 0.7773], ["O", 0.3501, 0.7851, 0.8616], ["O", 0.1639, 0.8205, 0.6297], ["O", 0.4793, 0.175, 0.6717], ["O", 0.0217, 0.193, 0.8803], ["O", 0.3516, 0.8997, 0.6764], ["O", 0.8483, 0.7162, 0.7287], ["Si", 0.3996, 0.7341, 0.9314], ["Be", 0.1587, 0.1525, 0.9564], ["O", 0.9987, 0.0049, 0.9654], ["Si", 0.6454, 0.4519, 0.8854], ["Si", 0.6978, 0.1991, 0.885], ["Be", 0.4313, 0.0173, 0.7541], ["O", 0.4263, 0.6042, 0.9173], ["O", 0.1866, 0.1528, 0.8545], ["Si", 0.9257, 0.321, 0.8119], ["Si", 0.8238, 0.0229, 0.8031], ["Be", 0.329, 0.8558, 0.6443], ["O", 0.0869, 0.8158, 0.7606], ["Be", 0.614, 0.4308, 0.9495], ["O", 0.7923, 0.1542, 0.8124], ["O", 0.301, 0.1561, 0.9646], ["O", 0.9795, 0.5247, 0.6267]]}, "structure_after_r2scan": {"lattice_angstrom": [[9.228, 5.328, 0.0], [-9.228, 5.328, 0.0], [0.0, 0.0, 46.13]], "sites_fractional": [["Si", 0.9967, 0.5008, 0.5923], ["Si", 0.1636, 0.8301, 0.594], ["Si", 1.0, 0.0016, 0.5954], ["Si", 0.1719, 0.3377, 0.5947], ["Si", 0.3334, 0.6736, 0.594], ["Si", 0.3344, 0.1655, 0.5932], ["Si", 0.5, 0.5003, 0.5938], ["Si", 0.6599, 0.8267, 0.5962], ["Si", 0.5031, 0.0042, 0.5935], ["Si", 0.6685, 0.334, 0.593], ["Si", 0.8312, 0.6656, 0.5934], ["Si", 0.8353, 0.1722, 0.5949], ["C", 0.1653, 0.6662, 0.58], ["C", 0.3311, 0.9974, 0.5804], ["C", 0.1665, 0.1668, 0.5813], ["C", 0.3358, 0.5057, 0.5808], ["C", 0.5015, 0.8361, 0.5806], ["C", 0.5003, 0.3338, 0.5804], ["C", 0.6659, 0.6664, 0.5805], ["C", 0.8306, 0.9993, 0.5835], ["C", 0.6699, 0.1691, 0.5796], ["C", 0.831, 0.5007, 0.579], ["C", 0.9991, 0.8349, 0.5813], ["C", 0.0029, 0.3351, 0.5809], ["Si", 0.1667, 0.6664, 0.5392], ["Si", 0.3324, 0.999, 0.5395], ["Si", 0.1663, 0.1662, 0.5398], ["Si", 0.3338, 0.5014, 0.5397], ["Si", 0.5007, 0.8339, 0.5397], ["Si", 0.5004, 0.3336, 0.5394], ["Si", 0.6663, 0.6665, 0.5395], ["Si", 0.8322, 0.9996, 0.5406], ["Si", 0.6676, 0.167, 0.5392], ["Si", 0.8323, 0.4997, 0.5388], ["Si", 0.0001, 0.8339, 0.5398], ["Si", 0.0007, 0.3335, 0.5397], ["C", 0.1667, 0.5, 0.526], ["C", 0.3333, 0.8333, 0.526], ["C", 0.1667, 1.0, 0.526], ["C", 0.3333, 0.3333, 0.526], ["C", 0.5, 0.6667, 0.526], ["C", 0.5, 0.1667, 0.526], ["C", 0.6667, 0.5, 0.526], ["C", 0.8333, 0.8333, 0.526], ["C", 0.6667, 1.0, 0.526], ["C", 0.8333, 0.3333, 0.526], ["C", 0.0, 0.6667, 0.526], ["C", 0.0, 0.1667, 0.526], ["Si", 0.1667, 0.5, 0.4849], ["Si", 0.3333, 0.8333, 0.4849], ["Si", 0.1667, 1.0, 0.4849], ["Si", 0.3333, 0.3333, 0.4849], ["Si", 0.5, 0.6667, 0.4849], ["Si", 0.5, 0.1667, 0.4849], ["Si", 0.6667, 0.5, 0.4849], ["Si", 0.8333, 0.8333, 0.4849], ["Si", 0.6667, 1.0, 0.4849], ["Si", 0.8333, 0.3333, 0.4849], ["Si", 0.0, 0.6667, 0.4849], ["Si", 0.0, 0.1667, 0.4849], ["C", 0.1667, 0.6667, 0.4712], ["C", 0.3333, 0.0, 0.4712], ["C", 0.1667, 0.1667, 0.4712], ["C", 0.3333, 0.5, 0.4712], ["C", 0.5, 0.8333, 0.4712], ["C", 0.5, 0.3333, 0.4712], ["C", 0.6667, 0.6667, 0.4712], ["C", 0.8333, 0.0, 0.4712], ["C", 0.6667, 0.1667, 0.4712], ["C", 0.8333, 0.5, 0.4712], ["C", 0.0, 0.8333, 0.4712], ["C", 0.0, 0.3333, 0.4712], ["Si", 0.1667, 0.6667, 0.4303], ["Si", 0.3333, 0.0, 0.4303], ["Si", 0.1667, 0.1667, 0.4303], ["Si", 0.3333, 0.5, 0.4303], ["Si", 0.5, 0.8333, 0.4303], ["Si", 0.5, 0.3333, 0.4303], ["Si", 0.6667, 0.6667, 0.4303], ["Si", 0.8333, 0.0, 0.4303], ["Si", 0.6667, 0.1667, 0.4303], ["Si", 0.8333, 0.5, 0.4303], ["Si", 0.0, 0.8333, 0.4303], ["Si", 0.0, 0.3333, 0.4303], ["C", 1.0, 0.5, 0.4168], ["C", 0.1667, 0.8333, 0.4168], ["C", 0.0, 0.0, 0.4168], ["C", 0.1667, 0.3333, 0.4168], ["C", 0.3333, 0.6667, 0.4168], ["C", 0.3333, 0.1667, 0.4168], ["C", 0.5, 0.5, 0.4168], ["C", 0.6667, 0.8333, 0.4168], ["C", 0.5, 1.0, 0.4168], ["C", 0.6667, 0.3333, 0.4168], ["C", 0.8333, 0.6667, 0.4168], ["C", 0.8333, 0.1667, 0.4168], ["Si", 1.0, 0.5, 0.3757], ["Si", 0.1667, 0.8333, 0.3757], ["Si", 0.0, 0.0, 0.3757], ["Si", 0.1667, 0.3333, 0.3757], ["Si", 0.3333, 0.6667, 0.3757], ["Si", 0.3333, 0.1667, 0.3757], ["Si", 0.5, 0.5, 0.3757], ["Si", 0.6667, 0.8333, 0.3757], ["Si", 0.5, 1.0, 0.3757], ["Si", 0.6667, 0.3333, 0.3757], ["Si", 0.8333, 0.6667, 0.3757], ["Si", 0.8333, 0.1667, 0.3757], ["C", 0.1667, 0.6667, 0.3621], ["C", 0.3333, 0.0, 0.3621], ["C", 0.1667, 0.1667, 0.3621], ["C", 0.3333, 0.5, 0.3621], ["C", 0.5, 0.8333, 0.3621], ["C", 0.5, 0.3333, 0.3621], ["C", 0.6667, 0.6667, 0.3621], ["C", 0.8333, 0.0, 0.3621], ["C", 0.6667, 0.1667, 0.3621], ["C", 0.8333, 0.5, 0.3621], ["C", 0.0, 0.8333, 0.3621], ["C", 0.0, 0.3333, 0.3621], ["H", 0.1667, 0.6667, 0.3389], ["H", 0.3333, 0.0, 0.3389], ["H", 0.1667, 0.1667, 0.3389], ["H", 0.3333, 0.5, 0.3389], ["H", 0.5, 0.8333, 0.3389], ["H", 0.5, 0.3333, 0.3389], ["H", 0.6667, 0.6667, 0.3389], ["H", 0.8333, 0.0, 0.3389], ["H", 0.6667, 0.1667, 0.3389], ["H", 0.8333, 0.5, 0.3389], ["H", 0.0, 0.8333, 0.3389], ["H", 0.0, 0.3333, 0.3389], ["Si", 0.9983, 0.5028, 0.9989], ["Si", 0.1668, 0.8335, 0.0007], ["Si", 0.9998, 0.0009, 0.0016], ["Si", 0.1637, 0.3289, 0.9981], ["Si", 0.3328, 0.6654, 0.0], ["Si", 0.3296, 0.1651, 0.9992], ["Si", 0.4997, 0.4967, 0.9995], ["Si", 0.6713, 0.8374, 0.0003], ["Si", 0.5024, 0.0016, 0.9998], ["Si", 0.6659, 0.3321, 0.0002], ["Si", 0.8353, 0.6672, 0.0016], ["Si", 0.8261, 0.1609, 0.999], ["C", 0.1671, 0.6661, 0.0136], ["C", 0.3343, 0.9998, 0.0126], ["C", 0.1652, 0.1661, 0.0146], ["C", 0.3327, 0.4979, 0.0122], ["C", 0.5012, 0.8326, 0.013], ["C", 0.4981, 0.3316, 0.0135], ["C", 0.6664, 0.6668, 0.0124], ["C", 0.834, 0.0003, 0.0147], ["C", 0.6657, 0.1672, 0.0142], ["C", 0.8328, 0.4997, 0.0141], ["C", 0.0007, 0.8344, 0.0146], ["C", 0.997, 0.333, 0.0109], ["Si", 0.1666, 0.6662, 0.0544], ["Si", 0.3337, 0.0002, 0.0541], ["Si", 0.1664, 0.1667, 0.0547], ["Si", 0.333, 0.4988, 0.0539], ["Si", 0.5004, 0.8332, 0.0543], ["Si", 0.4991, 0.3326, 0.0543], ["Si", 0.6664, 0.6667, 0.0543], ["Si", 0.8335, 0.0003, 0.0549], ["Si", 0.6665, 0.1669, 0.0545], ["Si", 0.8334, 0.4996, 0.0546], ["Si", 0.0004, 0.8338, 0.055], ["Si", 0.9991, 0.3332, 0.0534], ["C", 0.1667, 0.5, 0.0681], ["C", 0.3333, 0.8333, 0.0681], ["C", 0.1667, 1.0, 0.0681], ["C", 0.3333, 0.3333, 0.0681], ["C", 0.5, 0.6667, 0.0681], ["C", 0.5, 0.1667, 0.0681], ["C", 0.6667, 0.5, 0.0681], ["C", 0.8333, 0.8333, 0.0681], ["C", 0.6667, 1.0, 0.0681], ["C", 0.8333, 0.3333, 0.0681], ["C", 0.0, 0.6667, 0.0681], ["C", 0.0, 0.1667, 0.0681], ["Si", 0.1667, 0.5, 0.1092], ["Si", 0.3333, 0.8333, 0.1092], ["Si", 0.1667, 1.0, 0.1092], ["Si", 0.3333, 0.3333, 0.1092], ["Si", 0.5, 0.6667, 0.1092], ["Si", 0.5, 0.1667, 0.1092], ["Si", 0.6667, 0.5, 0.1092], ["Si", 0.8333, 0.8333, 0.1092], ["Si", 0.6667, 1.0, 0.1092], ["Si", 0.8333, 0.3333, 0.1092], ["Si", 0.0, 0.6667, 0.1092], ["Si", 0.0, 0.1667, 0.1092], ["C", 0.1667, 0.6667, 0.1228], ["C", 0.3333, 0.0, 0.1228], ["C", 0.1667, 0.1667, 0.1228], ["C", 0.3333, 0.5, 0.1228], ["C", 0.5, 0.8333, 0.1228], ["C", 0.5, 0.3333, 0.1228], ["C", 0.6667, 0.6667, 0.1228], ["C", 0.8333, 0.0, 0.1228], ["C", 0.6667, 0.1667, 0.1228], ["C", 0.8333, 0.5, 0.1228], ["C", 0.0, 0.8333, 0.1228], ["C", 0.0, 0.3333, 0.1228], ["Si", 0.1667, 0.6667, 0.1638], ["Si", 0.3333, 0.0, 0.1638], ["Si", 0.1667, 0.1667, 0.1638], ["Si", 0.3333, 0.5, 0.1638], ["Si", 0.5, 0.8333, 0.1638], ["Si", 0.5, 0.3333, 0.1638], ["Si", 0.6667, 0.6667, 0.1638], ["Si", 0.8333, 0.0, 0.1638], ["Si", 0.6667, 0.1667, 0.1638], ["Si", 0.8333, 0.5, 0.1638], ["Si", 0.0, 0.8333, 0.1638], ["Si", 0.0, 0.3333, 0.1638], ["C", 1.0, 0.5, 0.1773], ["C", 0.1667, 0.8333, 0.1773], ["C", 0.0, 0.0, 0.1773], ["C", 0.1667, 0.3333, 0.1773], ["C", 0.3333, 0.6667, 0.1773], ["C", 0.3333, 0.1667, 0.1773], ["C", 0.5, 0.5, 0.1773], ["C", 0.6667, 0.8333, 0.1773], ["C", 0.5, 1.0, 0.1773], ["C", 0.6667, 0.3333, 0.1773], ["C", 0.8333, 0.6667, 0.1773], ["C", 0.8333, 0.1667, 0.1773], ["Si", 1.0, 0.5, 0.2183], ["Si", 0.1667, 0.8333, 0.2183], ["Si", 0.0, 0.0, 0.2183], ["Si", 0.1667, 0.3333, 0.2183], ["Si", 0.3333, 0.6667, 0.2183], ["Si", 0.3333, 0.1667, 0.2183], ["Si", 0.5, 0.5, 0.2183], ["Si", 0.6667, 0.8333, 0.2183], ["Si", 0.5, 1.0, 0.2183], ["Si", 0.6667, 0.3333, 0.2183], ["Si", 0.8333, 0.6667, 0.2183], ["Si", 0.8333, 0.1667, 0.2183], ["C", 0.1667, 0.6667, 0.232], ["C", 0.3333, 0.0, 0.232], ["C", 0.1667, 0.1667, 0.232], ["C", 0.3333, 0.5, 0.232], ["C", 0.5, 0.8333, 0.232], ["C", 0.5, 0.3333, 0.232], ["C", 0.6667, 0.6667, 0.232], ["C", 0.8333, 0.0, 0.232], ["C", 0.6667, 0.1667, 0.232], ["C", 0.8333, 0.5, 0.232], ["C", 0.0, 0.8333, 0.232], ["C", 0.0, 0.3333, 0.232], ["H", 0.1667, 0.6667, 0.2552], ["H", 0.3333, 0.0, 0.2552], ["H", 0.1667, 0.1667, 0.2552], ["H", 0.3333, 0.5, 0.2552], ["H", 0.5, 0.8333, 0.2552], ["H", 0.5, 0.3333, 0.2552], ["H", 0.6667, 0.6667, 0.2552], ["H", 0.8333, 0.0, 0.2552], ["H", 0.6667, 0.1667, 0.2552], ["H", 0.8333, 0.5, 0.2552], ["H", 0.0, 0.8333, 0.2552], ["H", 0.0, 0.3333, 0.2552], ["O", 0.5769, 0.0066, 0.8666], ["Si", 0.464, 0.0093, 0.6901], ["Be", 0.9793, 0.6534, 0.6428], ["O", 0.3413, 0.7045, 0.6299], ["Be", 0.2754, 0.2439, 0.6949], ["Be", 0.007, 0.2861, 0.8692], ["O", 0.4402, 0.6656, 0.6783], ["O", 0.8251, 0.5155, 0.7723], ["O", 0.2956, 0.0078, 0.7651], ["Be", 0.0096, 0.1084, 0.8435], ["Si", 0.1815, 0.6094, 0.8799], ["O", 0.9062, 0.0363, 0.7731], ["O", 0.6959, 0.861, 0.9635], ["O", 0.5091, 0.0255, 0.6281], ["O", 0.612, 0.2315, 0.8976], ["O", 0.6505, 0.8292, 0.7954], ["O", 0.3395, 0.4946, 0.7278], ["O", 0.624, 0.0184, 0.689], ["O", 0.3278, 0.6581, 0.9647], ["Si", 0.4233, 0.898, 0.8506], ["Be", 0.356, 0.4876, 0.7989], ["O", 0.5144, 0.8379, 0.926], ["Si", 0.9259, 0.6234, 0.7462], ["Be", 0.8367, 0.3598, 0.6412], ["O", 0.5175, 0.9976, 0.9647], ["O", 0.7381, 0.8591, 0.7112], ["O", 0.1829, 0.1056, 0.6754], ["Si", 0.6446, 0.9854, 0.9462], ["Si", 0.4767, 0.3564, 0.8292], ["O", 0.9543, 0.7973, 0.8674], ["Si", 0.9432, 0.1806, 0.7546], ["O", 0.4545, 0.884, 0.8173], ["O", 0.8619, 0.395, 0.8216], ["O", 0.2606, 0.2793, 0.9029], ["Be", 0.8532, 0.8992, 0.9486], ["O", 0.0928, 0.2477, 0.7366], ["Si", 0.9719, 0.8371, 0.9023], ["O", 0.9958, 0.5333, 0.9633], ["O", 0.7912, 0.1238, 0.965], ["O", 0.8556, 0.6785, 0.9656], ["Be", 0.5291, 0.172, 0.6399], ["O", 0.8467, 0.2078, 0.6304], ["Si", 0.0043, 0.5074, 0.692], ["Si", 0.258, 0.0476, 0.8319], ["Be", 0.3397, 0.1066, 0.7387], ["O", 0.8268, 0.6586, 0.6292], ["O", 0.5178, 0.4907, 0.9633], ["Be", 0.4883, 0.5067, 0.9311], ["O", 0.9449, 0.8649, 0.683], ["O", 0.6856, 0.6315, 0.6777], ["O", 0.0182, 0.2634, 0.8329], ["O", 0.1545, 0.4408, 0.8808], ["O", 0.9026, 0.9557, 0.8267], ["O", 0.8185, 0.1305, 0.7297], ["O", 0.7224, 0.0718, 0.9158], ["Si", 0.4818, 0.7983, 0.7906], ["Si", 0.3184, 0.5278, 0.6945], ["O", 0.1257, 0.9209, 0.8124], ["O", 0.371, 0.6305, 0.7907], ["Be", 0.912, 0.6376, 0.8597], ["O", 0.845, 0.2674, 0.8737], ["O", 0.5005, 0.5006, 0.6302], ["O", 0.1215, 0.9949, 0.9048], ["Be", 0.1525, 0.8903, 0.7791], ["O", 0.1597, 0.3018, 0.9636], ["Be", 0.9613, 0.8337, 0.831], ["O", 0.8875, 0.6548, 0.8245], ["O", 0.0014, 0.0058, 0.6315], ["O", 0.5844, 0.4472, 0.9168], ["Be", 0.3425, 0.4065, 0.6448], ["Si", 0.1474, 0.1353, 0.8872], ["O", 0.4945, 0.3397, 0.8638], ["O", 0.2236, 0.6657, 0.9133], ["O", 0.1969, 0.3462, 0.6294], ["Be", 0.6728, 0.6315, 0.6453], ["O", 0.7745, 0.4843, 0.8728], ["Be", 0.2632, 0.4211, 0.9005], ["O", 0.9062, 0.0895, 0.6779], ["Be", 0.8756, 0.421, 0.8642], ["Be", 0.9011, 0.22, 0.6615], ["O", 0.3593, 0.1706, 0.6284], ["Be", 0.3141, 0.1088, 0.6584], ["Si", 0.2659, 0.3413, 0.7452], ["O", 0.9615, 0.5193, 0.7254], ["O", 0.158, 0.5086, 0.6911], ["Si", 0.0081, 0.0133, 0.6662], ["O", 0.6652, 0.3387, 0.9652], ["O", 0.6734, 0.3206, 0.6294], ["O", 0.4097, 0.458, 0.8269], ["O", 0.6318, 0.7863, 0.6314], ["O", 0.4761, 0.8792, 0.7616], ["O", 0.8905, 0.3489, 0.6747], ["O", 0.323, 0.9739, 0.853], ["Be", 0.4821, 0.73, 0.6484], ["O", 0.4299, 0.0424, 0.7227], ["O", 0.0019, 0.6342, 0.6745], ["Si", 0.7595, 0.0143, 0.7038], ["O", 0.3199, 0.3853, 0.6785], ["O", 0.9925, 0.7092, 0.9175], ["O", 0.1453, 0.8169, 0.9652], ["O", 0.3826, 0.1898, 0.8164], ["O", 0.6324, 0.4198, 0.813], ["O", 0.846, 0.8495, 0.9178], ["Si", 0.7945, 0.7467, 0.7], ["Si", 0.0006, 0.6805, 0.9516], ["O", 0.9506, 0.3015, 0.7771], ["O", 0.0268, 0.5758, 0.866], ["Si", 0.8018, 0.5027, 0.8066], ["O", 0.3164, 0.2332, 0.7269], ["O", 0.2957, 0.3547, 0.7782], ["O", 0.3223, 0.7315, 0.8624], ["O", 0.1483, 0.8022, 0.6298], ["O", 0.4647, 0.1456, 0.6723], ["O", 0.0007, 0.1394, 0.8783], ["O", 0.336, 0.867, 0.6758], ["O", 0.8313, 0.678, 0.7274], ["Si", 0.3677, 0.6908, 0.931], ["Be", 0.1629, 0.1608, 0.9578], ["O", 0.0011, 0.0071, 0.9651], ["Si", 0.6158, 0.3781, 0.8878], ["Si", 0.6869, 0.1373, 0.8883], ["Be", 0.401, 0.9567, 0.753], ["O", 0.3864, 0.553, 0.9177], ["O", 0.1702, 0.1093, 0.8518], ["Si", 0.901, 0.2698, 0.811], ["Si", 0.8002, 0.9728, 0.8019], ["Be", 0.2731, 0.7906, 0.6474], ["O", 0.0591, 0.7588, 0.761], ["Be", 0.5981, 0.4093, 0.9498], ["O", 0.7678, 0.1027, 0.8115], ["O", 0.3035, 0.1599, 0.9647], ["O", 0.9685, 0.5038, 0.6272]]}, "definitions": "The barrier for holes is the channel's valence edge less the insulator's, and that for electrons is the insulator's conduction edge less the channel's. By our own rule, the glass's valence edge passes over one filled level for every 20 anions, which in oxides usually puts it 0.2 to 0.7 eV under the highest, and with nitrogen can put it further. Its conduction edge passes over up to as many empty levels that are spread over fewer than ten atoms.", "run_times": ["r²SCAN and HSE06 on the channel's crystal (8 atoms): 8 s on 16 vCPUs (Intel Xeon).", "melt, quench and vibrations of the glass with PET-MAD, 6 runs (130 atoms): 3,384 to 3,526 s each on 4 vCPUs (AMD EPYC).", "r²SCAN relaxation of the glass in the DFT code, 6 runs (130 atoms): 120 to 765 s each on 16 vCPUs (AMD EPYC, Intel Xeon).", "levels of the glass in the DFT code, once with HSE06 and twice with dielectric-dependent PBE0, 6 runs (130 atoms): 273 to 659 s each on 16 vCPUs (AMD EPYC, Intel Xeon).", "melt and quench of the insulator on the channel with PET-MAD, 10 runs (300 atoms): 1,298 to 2,126 s each on 16 vCPUs (AMD EPYC).", "r²SCAN relaxation of the stack in the DFT code, 10 runs (396 atoms): 150 to 310 s each on 16 vCPUs (AMD EPYC, Intel Xeon)."]}